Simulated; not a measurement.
{"formula": "BaAgAu2Si", "space_group": "P4/mmm", "property": "Mössbauer parameters", "of": {"nucleus": "197Au"}, "method": {"name": "r²SCAN", "program": "dft", "known_error": "Those of linear gold(I) were 11 to 38% too small, and those of square-planar gold(III) up to 1.9 mm/s off, most of all where the measured one is near zero."}, "notes": ["Spin–orbit coupling is left out, which can move the gradients at and beside Au. In our tests it moved some heavy elements' by next to nothing, and Bi's in Bi₂Se₃ by over half.", "The line was fitted to shifts from −1.47 to +2.45 mm/s, so one outside that range may be further off."], "structure": {"cell": {"a": 4.992, "c": 4.894}, "sites": [["Ba", "1a", 0, 0, 0], ["Ag", "1c", 0.5, 0.5, 0], ["Au", "2e", 0, 0.5, 0.5], ["Si", "1d", 0.5, 0.5, 0.5]], "relaxed_in": "r²SCAN", "starting_structure": "a calculated one from the Alexandria database"}, "values": {"sites": {"Au": {"isomer_shift_mm_per_s": null, "quadrupole_splitting_mm_per_s": -3.51, "Vzz_1e21_V_per_m2": -32.9, "asymmetry": 0.18, "Vzz_axis": "at right angles to c (towards a neighbouring Si)"}}}, "ground_state": {"method": "r²SCAN", "program": "dft", "energy_above_hull_meV_per_atom": 133, "magnetic_order": "none"}, "notes_on_the_results": {"notes": ["The parameters are for atoms at rest. Velocities are for the γ ray of 77.3 keV. The splitting has the sign of eQVzz, for the ground level's tabulated quadrupole moment Q of +547 mb (Stone, IAEA, INDC(NDS)-0833, 2021).", "At Au the isomer shift comes out as +5.94 mm/s.", "By Löwdin's projections in the DFT code, Au's d orbitals hold 9.68 electrons, and dxy + dx²−y² − (dxz + dyz)/2 − dz² is +0.12, with z along the axis of Vzz. These counts move charge from anions to cations, so they compare only between sites with like neighbours, and to about 0.03 electron. A positive imbalance makes Vzz more positive, but uneven p orbitals, which aren't counted, often outweigh it.", "The isomer shift is against a source in Pt, from the density at the nucleus by a straight line that is fitted to the measured shifts of 12 sites. It misses those by nearly a fifth of their range, so the shift isn't given as a value."]}, "run_times": {"this_property": ["r²SCAN single point with electric field gradients (5 atoms, 3,168 k-points): 55 s on 4 vCPUs (Intel Xeon).", "r²SCAN single point with electric field gradients on a coarser k-mesh as a check (5 atoms, 1,458 k-points): 20 s on 4 vCPUs (Intel Xeon).", "r²SCAN single point (5 atoms, 686 k-points): 20 s on 4 vCPUs (Intel Xeon).", "Together these used 6.3 vCPU-minutes."]}}